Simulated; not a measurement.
{"material": "amorphous SiO₂/largely crystalline HfO₂ with an oxide layer of 75% Ga and 25% Nb", "family": "dipole layers between amorphous silica and largely crystalline hafnia", "design": {"dopant": "Nb", "codopant": "Ga", "share": 75}, "added_cations_1e14_per_cm2": {"Ga": 5.44, "Nb": 1.81}, "method": "Learned potentials made this structure. NEP89 quenched the two films, and PET-MAD relaxed them, and then, with every mass set to 25 u, melted the middle of the stack at 5000 K, held it at 3200 K for 4.5 ps, cooled it to 1400 K in 9 ps and then to 100 K, and relaxed it. r²SCAN at 500 eV (PAW, Γ point, dipole correction) then relaxed it for up to 12 steps, towards 0.12 eV/Å. Atoms tagged 0 stayed where the potentials put them, and those tagged 2 moved as one body. The undoped stacks' and crystalline oxides' values were calculated beforehand in the DFT code, with the same PAW files. A threshold shift is the vacuum step of a blank, which is the same stack with a layer of HfO₂, less this stack's.", "check_against_measurements": "This method missed its check: for six elements, differences between mean shifts were 0.32 V off, where 0.25 was allowed and predicting no change gives 0.44. That supports a large change's direction, and not its size. The other quantities are unchecked. No measured shift was compared for Ga. No measured shift was compared for Nb.", "limits": "There is no silicon channel, gate metal or fixed charge, and the layer was put at the interface by hand. The potentials have no explicit long-range electrostatics. PET-MAD's energies favour large dipoles more than r²SCAN's do, so it probably exaggerates differences between layers. The slab's free faces can set its gap. The melt's height is fixed by an assumed volume for each oxide, which the added thickness mostly repeats.", "note": "This is one small glass. Its step scatters from glass to glass by 0.6 to 1.2 V, depending on the layer, so only the mean of many is a prediction. A state's shares are as the DFT code divides it among the atoms, and another division would give other shares.", "zero_of_the_shifts": "The blank only adds HfO₂ to HfO₂, which should shift nothing, yet its vacuum step lies 0.26 ± 0.05 V from that of the stack with no layer, for an unknown cause. So the zero of these shifts is unsure by about that much, and those from the blank were mostly more negative than the measured ones.", "threshold_shift_of_all_cells_V": {"mean": 0.107, "standard_error": 0.062, "cells": 126, "mean_from_the_stack_with_no_layer": 0.369}, "r2SCAN": {"vacuum_step_hafnia_less_silica_eV": -1.028, "slab_gap_eV": 3.607, "highest_filled_state_shares": {"O": 0.95, "Si": 0.0, "Hf": 0.05, "Ga": 0.0, "Nb": 0.0}, "lowest_empty_state_shares": {"O": 0.35, "Si": 0.01, "Hf": 0.05, "Ga": 0.0, "Nb": 0.59}, "threshold_shift_V": -0.833, "largest_force_left_eV_per_angstrom": 0.086, "dopants": {"Ga": {"effective_coordination_number": 4.18, "oxygen_bond_angstrom": 1.878, "share_of_its_oxygens_on_Si": 0.25, "share_of_its_oxygens_on_Hf": 0.7}, "Nb": {"effective_coordination_number": 4.08, "oxygen_bond_angstrom": 1.872, "share_of_its_oxygens_on_Si": 0.22, "share_of_its_oxygens_on_Hf": 0.78}}, "Si_O_Si_bridges": 44, "oxygens_on_one_Si": 8, "O_O_bonds": 0}, "structure_from_the_learned_potentials": {"cell_angstrom": [10.5, 10.5, 29.0], "elements": "O O O O Si O Si O O O O O Si O O Si Si Si O Si Si O O O Si O Si O O Si O O O Si O O O O O Si Si O O Si O O O O O Si Si O O O O O O Si Si O Si O O O Si Si O O Si O O Si O Hf Hf O O O O O O O O O O O O Hf O O Hf Hf O O O Hf Hf O O Hf O Hf Hf O Hf Hf Hf Hf O O Hf O Hf O O O O O O O O O O Hf O O O O Hf Hf Hf Hf O O O O Hf O Hf O O Hf O O Ga Ga Ga Nb Ga Ga O O O O O Nb O O O O O O O Ga O O", "tags": "0100111100100001010001101111000100100000111011001000101111110001101011012121122222111221122212221112111211211122221211112111212221121222222121111111111111111111111111", "positions_angstrom": [[7.958, 3.794, 7.707], [6.279, 8.814, 10.138], [5.118, 6.359, 5.407], [9.864, 5.05, 6.156], [2.984, 9.518, 9.66], [1.103, 2.765, 10.038], [4.392, 4.276, 10.141], [9.06, 3.458, 14.944], [9.252, 0.925, 7.858], [0.346, 1.408, 5.725], [7.526, 9.677, 12.35], [6.62, 9.999, 7.721], [1.799, 3.466, 8.669], [5.679, 4.941, 7.495], [5.818, 0.955, 5.548], [0.78, 7.598, 11.968], [1.825, 1.175, 6.403], [6.036, 6.314, 13.47], [1.164, 7.209, 6.613], [4.845, 2.131, 6.098], [5.746, 4.946, 5.863], [7.643, 0.514, 10.036], [9.097, 10.227, 14.481], [1.703, 10.051, 6.408], [3.636, 6.949, 11.43], [5.94, 3.854, 9.735], [8.676, 6.206, 12.047], [7.534, 2.223, 18.097], [5.318, 7.782, 7.736], [0.31, 5.913, 7.187], [3.46, 8.271, 6.062], [4.152, 5.881, 10.334], [8.858, 8.914, 8.887], [5.643, 9.071, 8.67], [3.444, 8.403, 10.751], [2.117, 8.838, 8.487], [7.311, 4.863, 5.398], [4.976, 3.59, 5.346], [1.847, 2.175, 7.691], [2.095, 8.552, 6.888], [9.518, 7.531, 9.493], [4.507, 1.856, 13.792], [8.528, 6.735, 10.507], [9.296, 1.217, 6.228], [10.068, 6.794, 12.659], [3.33, 3.814, 9.027], [4.357, 10.012, 8.988], [9.771, 6.56, 8.213], [0.362, 7.829, 10.395], [6.4, 3.652, 8.179], [5.002, 7.804, 6.136], [8.697, 2.614, 5.652], [5.39, 9.949, 14.131], [8.28, 0.032, 5.679], [10.193, 0.452, 10.195], [1.032, 1.143, 12.374], [7.398, 1.921, 13.307], [8.98, 0.052, 9.198], [1.633, 10.37, 13.278], [2.147, 6.683, 12.063], [6.719, 10.214, 6.083], [3.318, 1.574, 5.825], [5.481, 2.404, 7.608], [4.005, 3.523, 11.508], [1.01, 1.247, 10.704], [8.514, 4.124, 6.21], [2.269, 0.329, 10.238], [6.064, 8.851, 5.459], [6.72, 10.118, 11.023], [0.939, 9.012, 12.73], [1.253, 4.799, 7.92], [4.607, 0.382, 13.026], [6.325, 2.504, 21.83], [8.911, 10.101, 16.503], [7.79, 2.502, 23.223], [9.877, 0.883, 19.88], [10.431, 4.267, 20.097], [1.072, 6.005, 21.833], [1.072, 9.509, 21.83], [1.074, 2.508, 21.84], [9.048, 9.518, 21.632], [3.836, 7.758, 23.589], [7.107, 0.417, 15.937], [7.906, 5.567, 16.676], [4.301, 0.554, 16.516], [6.642, 4.25, 23.652], [3.799, 9.519, 21.633], [4.18, 2.497, 15.85], [3.461, 5.633, 17.122], [3.834, 4.256, 23.6], [5.212, 7.753, 22.123], [7.794, 6.001, 23.222], [2.338, 1.278, 18.696], [1.397, 7.757, 23.642], [9.05, 2.505, 21.641], [5.206, 0.755, 22.122], [6.736, 4.017, 17.404], [2.98, 7.522, 14.997], [10.48, 9.464, 17.792], [10.456, 0.758, 22.125], [5.205, 0.928, 19.71], [9.245, 9.476, 19.571], [4.012, 9.07, 15.858], [6.647, 7.752, 23.648], [4.036, 5.872, 19.274], [6.101, 0.736, 17.945], [7.794, 9.506, 23.219], [3.679, 2.472, 19.504], [3.182, 10.246, 12.792], [2.511, 9.066, 17.315], [2.544, 6.005, 23.219], [6.321, 9.504, 21.833], [2.543, 2.506, 23.227], [9.082, 4.256, 23.596], [10.259, 3.652, 17.808], [1.39, 0.755, 23.651], [3.677, 4.242, 14.553], [8.33, 8.107, 16.344], [5.479, 8.566, 16.984], [7.817, 4.38, 19.32], [9.081, 0.754, 23.597], [0.132, 8.123, 19.982], [5.095, 4.299, 20.047], [7.084, 6.155, 19.837], [6.639, 0.755, 23.648], [5.725, 6.71, 14.993], [3.832, 0.758, 23.596], [1.394, 4.259, 23.654], [10.459, 7.758, 22.12], [9.193, 2.821, 19.397], [1.645, 0.48, 17.014], [10.458, 4.254, 22.128], [8.283, 7.454, 19.007], [9.049, 6.007, 21.636], [9.086, 7.759, 23.589], [3.802, 6.002, 21.636], [2.543, 9.509, 23.217], [3.799, 2.51, 21.641], [5.206, 4.251, 22.127], [6.005, 3.378, 15.696], [6.323, 6.0, 21.837], [0.171, 3.212, 15.968], [5.358, 7.304, 20.015], [7.77, 10.108, 18.309], [4.684, 3.61, 13.12], [9.112, 6.766, 17.385], [1.275, 8.036, 18.436], [2.809, 5.722, 15.453], [7.953, 3.685, 13.548], [6.604, 7.133, 16.551], [2.622, 4.172, 19.19], [1.779, 10.437, 14.903], [6.205, 4.642, 13.302], [1.118, 4.986, 15.462], [0.355, 6.476, 17.689], [7.42, 0.225, 13.969], [4.876, 2.739, 17.806], [10.278, 1.202, 16.57], [2.235, 6.712, 19.292], [4.745, 6.839, 12.624], [2.152, 2.394, 16.144], [5.44, 0.464, 11.635], [5.891, 5.844, 18.056], [1.044, 5.128, 18.906], [8.674, 4.608, 12.177], [7.447, 6.852, 12.921]]}, "structure_after_r2SCAN": {"cell_angstrom": [10.5, 10.5, 29.0], "elements": "O O O O Si O Si O O O O O Si O O Si Si Si O Si Si O O O Si O Si O O Si O O O Si O O O O O Si Si O O Si O O O O O Si Si O O O O O O Si Si O Si O O O Si Si O O Si O O Si O Hf Hf O O O O O O O O O O O O Hf O O Hf Hf O O O Hf Hf O O Hf O Hf Hf O Hf Hf Hf Hf O O Hf O Hf O O O O O O O O O O Hf O O O O Hf Hf Hf Hf O O O O Hf O Hf O O Hf O O Ga Ga Ga Nb Ga Ga O O O O O Nb O O O O O O O Ga O O", "tags": "0100111100100001010001101111000100100000111011001000101111110001101011012121122222111221122212221112111211211122221211112111212221121222222121111111111111111111111111", "positions_angstrom": [[7.958, 3.794, 7.707], [6.281, 8.819, 10.133], [5.118, 6.359, 5.407], [9.864, 5.05, 6.156], [2.979, 9.537, 9.65], [1.097, 2.787, 10.029], [4.373, 4.314, 10.079], [9.139, 3.606, 14.801], [9.252, 0.925, 7.858], [0.346, 1.408, 5.725], [7.539, 9.691, 12.308], [6.62, 9.999, 7.721], [1.799, 3.466, 8.669], [5.679, 4.941, 7.495], [5.818, 0.955, 5.548], [0.792, 7.642, 11.954], [1.825, 1.175, 6.403], [6.046, 6.322, 13.376], [1.164, 7.209, 6.613], [4.845, 2.131, 6.098], [5.746, 4.946, 5.863], [7.651, 0.528, 10.003], [9.158, 10.405, 14.356], [1.703, 10.051, 6.408], [3.617, 6.962, 11.376], [5.929, 3.878, 9.728], [8.696, 6.262, 12.025], [7.627, 2.475, 17.939], [5.318, 7.782, 7.736], [0.31, 5.913, 7.187], [3.46, 8.271, 6.062], [4.112, 5.923, 10.241], [8.858, 8.914, 8.887], [5.643, 9.071, 8.67], [3.424, 8.434, 10.75], [2.117, 8.838, 8.487], [7.311, 4.863, 5.398], [4.976, 3.59, 5.346], [1.847, 2.175, 7.691], [2.095, 8.552, 6.888], [9.53, 7.544, 9.484], [4.533, 1.948, 13.703], [8.525, 6.785, 10.494], [9.296, 1.217, 6.228], [10.067, 6.874, 12.657], [3.339, 3.816, 8.96], [4.357, 10.012, 8.988], [9.771, 6.56, 8.213], [0.376, 7.85, 10.377], [6.4, 3.652, 8.179], [5.002, 7.804, 6.136], [8.697, 2.614, 5.652], [5.416, 10.059, 14.069], [8.28, 0.032, 5.679], [10.199, 0.45, 10.187], [1.044, 1.187, 12.338], [7.428, 2.008, 13.136], [8.987, 0.049, 9.191], [1.673, 10.432, 13.232], [2.141, 6.693, 12.04], [6.719, 10.214, 6.083], [3.318, 1.574, 5.825], [5.481, 2.404, 7.608], [3.93, 3.596, 11.443], [1.007, 1.265, 10.679], [8.514, 4.124, 6.21], [2.265, 0.358, 10.194], [6.064, 8.851, 5.459], [6.731, 10.135, 10.991], [0.994, 9.057, 12.705], [1.253, 4.799, 7.92], [4.634, 0.472, 12.957], [6.402, 2.832, 21.667], [8.966, 10.348, 16.364], [7.866, 2.83, 23.06], [9.945, 1.175, 19.708], [10.508, 4.582, 19.927], [1.148, 6.333, 21.671], [1.149, 9.837, 21.667], [1.151, 2.836, 21.677], [9.124, 9.846, 21.47], [3.913, 8.086, 23.426], [7.155, 0.629, 15.799], [8.014, 5.78, 16.5], [4.401, 0.794, 16.438], [6.719, 4.578, 23.489], [3.876, 9.847, 21.471], [4.254, 2.71, 15.752], [3.566, 5.871, 16.967], [3.911, 4.584, 23.437], [5.289, 8.081, 21.961], [7.871, 6.33, 23.059], [2.414, 1.595, 18.562], [1.474, 8.085, 23.479], [9.127, 2.834, 21.478], [5.283, 1.083, 21.959], [6.834, 4.251, 17.229], [3.053, 7.766, 14.863], [10.522, 9.728, 17.648], [10.533, 1.086, 21.962], [5.291, 1.248, 19.586], [9.3, 9.765, 19.427], [4.015, 9.32, 15.757], [6.724, 8.081, 23.485], [4.138, 6.185, 19.099], [6.178, 1.014, 17.828], [7.871, 9.834, 23.056], [3.754, 2.791, 19.362], [3.216, 10.326, 12.723], [2.558, 9.347, 17.246], [2.621, 6.333, 23.056], [6.398, 9.832, 21.671], [2.62, 2.834, 23.065], [9.159, 4.585, 23.433], [10.325, 3.895, 17.638], [1.467, 1.083, 23.488], [3.762, 4.39, 14.436], [8.345, 8.35, 16.19], [5.495, 8.706, 16.771], [7.886, 4.644, 19.155], [9.158, 1.082, 23.434], [0.2, 8.419, 19.84], [5.178, 4.618, 19.887], [7.173, 6.428, 19.681], [6.716, 1.083, 23.485], [5.716, 6.647, 14.91], [3.909, 1.086, 23.433], [1.47, 4.587, 23.491], [10.536, 8.086, 21.958], [9.276, 3.116, 19.235], [1.679, 0.743, 16.923], [10.535, 4.582, 21.965], [8.368, 7.719, 18.846], [9.126, 6.336, 21.474], [9.163, 8.087, 23.427], [3.878, 6.331, 21.473], [2.62, 9.838, 23.055], [3.876, 2.838, 21.479], [5.283, 4.579, 21.964], [6.134, 3.508, 15.54], [6.4, 6.329, 21.674], [0.268, 3.46, 15.813], [5.451, 7.608, 19.841], [7.809, 10.361, 18.182], [4.702, 3.673, 13.007], [9.172, 7.022, 17.21], [1.326, 8.313, 18.303], [2.958, 5.953, 15.284], [7.972, 3.748, 13.452], [6.644, 7.305, 16.375], [2.702, 4.475, 19.049], [1.853, 10.552, 14.845], [6.234, 4.678, 13.118], [1.265, 5.227, 15.332], [0.413, 6.759, 17.548], [7.454, 0.342, 13.863], [4.95, 3.052, 17.668], [10.332, 1.448, 16.41], [2.325, 7.009, 19.126], [4.744, 6.839, 12.546], [2.213, 2.579, 15.971], [5.469, 0.52, 11.57], [5.999, 6.103, 17.895], [1.14, 5.451, 18.772], [8.727, 4.668, 12.099], [7.462, 6.895, 12.895]]}, "run_times": ["melt and quench of 2 cells with the learned potential PET-MAD, 64 runs (166 atoms): 2,062 to 4,913 s each on 4 vCPUs (AMD EPYC, Intel Xeon).", "r²SCAN relaxation, 128 runs (166 atoms): 105 to 1,262 s each on 16 vCPUs (AMD EPYC, Intel Xeon).", "HSE06 single point, 4 runs (166 atoms): 441 to 734 s each on 16 vCPUs (AMD EPYC)."]}